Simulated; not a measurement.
{"material": "amorphous Hf₀.₆Al₀.₄O₁.₈ on AlGaAs₂", "family": "amorphous insulators on silicon, germanium and other cubic channels", "design": {"channel": "AlGaAs2", "host": "Hf", "guest": "Al", "share": 0.4, "nitrogen": 0}, "what": "one periodic stack of amorphous Hf₀.₆Al₀.₄O₁.₈ and AlGaAs₂(001), with two interfaces", "formula": "Al44Ga24Hf30As40O102", "method": "A stack is periodic, with two abrupt interfaces on AlGaAs₂(001), and has no native oxide, interlayer, hydrogen or fixed charge. Both of the channel's faces end in Al and Ga. The insulator has just enough extra anions to take the electrons of the faces' cut bonds. The channel is an unstrained, ordered cell of eight atoms, and not a random alloy. The insulator was melted and quenched between the faces by the learned potential PET-MAD, with every mass set to 25 u, under restraints that keep the channel whole, its back bonds free of anions, the anions apart and the film unpolarised. Then r²SCAN relaxed it for up to about eight steps at one k-point, with the channel's inner planes held, and lined up the two sides by the potentials at their atoms. The insulator's edges are medians over 6 cells of the glass alone, which PET-MAD quenched and r²SCAN relaxed. They are from PBE0 with 1/ε∞ of exact exchange, in one snapshot of PET-MAD's zero-point and 300 K vibrations. The channel's edges are HSE06's at r²SCAN's lattice, with the valence edge raised as spin–orbit coupling raises r²SCAN's. The code is our DFT code, but for the channel's lattice and spin–orbit shift and the glass's ε∞, which are VASP's.", "check_against_measurements": {"summary": "This method failed its check, against internal photoemission from one group on 12 channels and photoemission from seven groups on silicon. Between channels, a change in the insulator's conduction edge over the channel's valence edge was 0.68 eV off (root mean square), where 0.5 was allowed and predicting no change gives 0.70. A change of insulator was 0.69 eV off for electrons, against 0.64, and 0.87 for holes, against 0.92. Without silica, both were about twice as far off as predicting no change. Against internal photoemission, the conduction edges of insulators other than silica lay 0.5 eV too low on silicon, on average, and 0.5 eV too high on germanium. Barriers for holes were 0.7 eV too high on average, and Al₂O₃'s and HfO₂'s on silicon 0.9 to 2.3 eV too high. Nine of the alloy channels weren't compared, SiGe among them. The channel's gap, which the barrier for electrons subtracts, is unchecked, as are the density, the permittivity and the bonds.", "properties": {}}, "caveats": ["The potential feels no long-range field, and it sets where the ions near the interface end up, and so the interface's dipole. Melting eight pairs again in r²SCAN moved their mean barriers by up to 0.7 eV, and the standard errors leave that out.", "A stack has a gap if r²SCAN gives it over 0.3 eV at its one k-point. The others are averaged in, and the mean is unsound if they are the majority.", "By our own rule, a cell is partly crystallised if its cations' strongest Bragg peak is over half a perfect crystal's. Glassy ones have 0.15 to 0.4 of it, and some lie between.", "The hybrid's gaps of these glasses can miss those of real films by about 2 eV either way. Silica's is 9.9 eV against a measured 8.9 (Afanas'ev and Stesmans, 2000)."], "this_stack": {"electron_barrier_ev": 1.373, "hole_barrier_ev": 3.471, "r2scan_gap_at_one_k_point_ev": 1.804}, "mean_of_all_stacks": {"electron_barrier_ev": 1.613, "hole_barrier_ev": 3.233, "percent_with_a_gap": 100.0}, "partly_crystallised": false, "strongest_bragg_peak_of_the_cations": 0.169, "mean_atom_of_the_channel_faces": {"bonds_to_insulator_anions": 2.125, "bonds_to_insulator_cations": 0.062, "bonds_along_the_face": 0.0, "share_with_under_four_bonds": 0.0}, "largest_force_left_ev_angstrom": 0.076, "quench_ps": 13.8, "structure_from_learned_potential": {"lattice_angstrom": [[11.347, 0.0, 0.0], [0.0, 11.347, 0.0], [0.0, 0.0, 31.609]], "sites_fractional": [["Al", 0.0402, 0.0125, 0.4629], ["Ga", 0.243, 0.2287, 0.434], ["Al", 0.0578, 0.4979, 0.4722], ["Ga", 0.2458, 0.7368, 0.4563], ["Al", 0.5057, 0.0561, 0.4505], ["Ga", 0.7296, 0.2554, 0.4508], ["Al", 0.5408, 0.5452, 0.4483], ["Ga", 0.7369, 0.7432, 0.4382], ["As", 0.1187, 0.3856, 0.4063], ["As", 0.3838, 0.1263, 0.3934], ["As", 0.1299, 0.8768, 0.4096], ["As", 0.3786, 0.631, 0.4072], ["As", 0.6319, 0.3922, 0.4024], ["As", 0.8763, 0.1204, 0.4148], ["As", 0.6185, 0.8982, 0.4066], ["As", 0.8854, 0.6222, 0.4044], ["Al", 0.9938, 0.2501, 0.3631], ["Ga", 0.247, 0.9938, 0.3583], ["Al", 0.0012, 0.7529, 0.361], ["Ga", 0.2515, 0.5032, 0.3606], ["Al", 0.5098, 0.2626, 0.3567], ["Ga", 0.7552, 0.0047, 0.3615], ["Al", 0.5013, 0.7601, 0.3611], ["Ga", 0.7617, 0.5105, 0.3576], ["As", 0.1246, 0.125, 0.3141], ["As", 0.3754, 0.375, 0.3141], ["As", 0.1246, 0.625, 0.3141], ["As", 0.3754, 0.875, 0.3141], ["As", 0.6246, 0.125, 0.3141], ["As", 0.8754, 0.375, 0.3141], ["As", 0.6246, 0.625, 0.3141], ["As", 0.8754, 0.875, 0.3141], ["Al", 0.0, 0.0, 0.2692], ["Ga", 0.25, 0.25, 0.2692], ["Al", 0.0, 0.5, 0.2692], ["Ga", 0.25, 0.75, 0.2692], ["Al", 0.5, 0.0, 0.2692], ["Ga", 0.75, 0.25, 0.2692], ["Al", 0.5, 0.5, 0.2692], ["Ga", 0.75, 0.75, 0.2692], ["As", 0.1246, 0.375, 0.2244], ["As", 0.3754, 0.125, 0.2244], ["As", 0.1246, 0.875, 0.2244], ["As", 0.3754, 0.625, 0.2244], ["As", 0.6246, 0.375, 0.2244], ["As", 0.8754, 0.125, 0.2244], ["As", 0.6246, 0.875, 0.2244], ["As", 0.8754, 0.625, 0.2244], ["Al", 0.0, 0.25, 0.1795], ["Ga", 0.25, 0.0, 0.1795], ["Al", 0.0, 0.75, 0.1795], ["Ga", 0.25, 0.5, 0.1795], ["Al", 0.5, 0.25, 0.1795], ["Ga", 0.75, 0.0, 0.1795], ["Al", 0.5, 0.75, 0.1795], ["Ga", 0.75, 0.5, 0.1795], ["As", 0.1246, 0.125, 0.1346], ["As", 0.3754, 0.375, 0.1346], ["As", 0.1246, 0.625, 0.1346], ["As", 0.3754, 0.875, 0.1346], ["As", 0.6246, 0.125, 0.1346], ["As", 0.8754, 0.375, 0.1346], ["As", 0.6246, 0.625, 0.1346], ["As", 0.8754, 0.875, 0.1346], ["Al", 0.005, 0.9928, 0.0877], ["Ga", 0.2506, 0.2475, 0.0908], ["Al", 0.9967, 0.5029, 0.0896], ["Ga", 0.2489, 0.7554, 0.0868], ["Al", 0.5006, 0.9951, 0.0908], ["Ga", 0.7504, 0.2473, 0.0906], ["Al", 0.5001, 0.4973, 0.09], ["Ga", 0.7607, 0.742, 0.0874], ["As", 0.1149, 0.3644, 0.0471], ["As", 0.3733, 0.1197, 0.0467], ["As", 0.1248, 0.874, 0.036], ["As", 0.3787, 0.6226, 0.0441], ["As", 0.6207, 0.3673, 0.0461], ["As", 0.8711, 0.116, 0.047], ["As", 0.6204, 0.8638, 0.0475], ["As", 0.887, 0.6199, 0.039], ["Al", 0.9613, 0.2674, 0.004], ["Ga", 0.2645, 0.0047, 0.9942], ["Al", 0.0358, 0.7157, 0.9874], ["Ga", 0.2339, 0.4999, 0.0086], ["Al", 0.5236, 0.2139, 0.0053], ["Ga", 0.7356, 0.9952, 0.0041], ["Al", 0.5381, 0.7138, 0.001], ["Ga", 0.7464, 0.4836, 0.9995], ["O", 0.6226, 0.2276, 0.6155], ["O", 0.3131, 0.4242, 0.8769], ["Hf", 0.814, 0.3097, 0.9202], ["O", 0.5017, 0.8731, 0.7302], ["O", 0.9074, 0.7038, 0.8194], ["O", 0.9182, 0.0791, 0.6152], ["O", 0.1585, 0.2701, 0.8834], ["O", 0.9864, 0.8696, 0.6088], ["Al", 0.9778, 0.3397, 0.7751], ["O", 0.5104, 0.7259, 0.9464], ["O", 0.9129, 0.1692, 0.8808], ["O", 0.2181, 0.0637, 0.556], ["O", 0.6524, 0.4858, 0.681], ["O", 0.1112, 0.6471, 0.4734], ["O", 0.5843, 0.7075, 0.6729], ["Hf", 0.2589, 0.711, 0.5756], ["O", 0.3653, 0.1178, 0.7217], ["Al", 0.2514, 0.6561, 0.6707], ["O", 0.8353, 0.2813, 0.6704], ["O", 0.9282, 0.5429, 0.4999], ["Hf", 0.6911, 0.1783, 0.6694], ["O", 0.8448, 0.0626, 0.6928], ["O", 0.5305, 0.2854, 0.7006], ["O", 0.2859, 0.4226, 0.9574], ["O", 0.7409, 0.8756, 0.5839], ["O", 0.6883, 0.5868, 0.8154], ["Hf", 0.0652, 0.6408, 0.8224], ["Hf", 0.7485, 0.9758, 0.743], ["Al", 0.5175, 0.5639, 0.6594], ["Al", 0.519, 0.8563, 0.7855], ["O", 0.4668, 0.2288, 0.9525], ["O", 0.2368, 0.3122, 0.5735], ["O", 0.8016, 0.3268, 0.4993], ["O", 0.4679, 0.4985, 0.7897], ["O", 0.1086, 0.5451, 0.8742], ["O", 0.0856, 0.5154, 0.5871], ["Hf", 0.8301, 0.9199, 0.6392], ["O", 0.8339, 0.7361, 0.6413], ["O", 0.4921, 0.4551, 0.4902], ["Al", 0.4735, 0.2971, 0.4977], ["O", 0.823, 0.6238, 0.7176], ["Hf", 0.4308, 0.8889, 0.5316], ["Al", 0.473, 0.0134, 0.7105], ["O", 0.6202, 0.1043, 0.9847], ["O", 0.3119, 0.7029, 0.8985], ["O", 0.5186, 0.0039, 0.9007], ["Al", 0.578, 0.1219, 0.9301], ["O", 0.0176, 0.9269, 0.5104], ["Hf", 0.0758, 0.1388, 0.9087], ["O", 0.6271, 0.6565, 0.4711], ["O", 0.0653, 0.3249, 0.6477], ["Al", 0.7394, 0.7111, 0.6851], ["O", 0.8852, 0.3698, 0.5708], ["O", 0.6996, 0.449, 0.9397], ["O", 0.8602, 0.3668, 0.9833], ["Hf", 0.4163, 0.8422, 0.9108], ["Al", 0.9876, 0.4149, 0.6105], ["O", 0.1452, 0.063, 0.6315], ["Hf", 0.5737, 0.4201, 0.7376], ["O", 0.7615, 0.1261, 0.5443], ["O", 0.2541, 0.3121, 0.7098], ["O", 0.2195, 0.5502, 0.7963], ["Al", 0.4477, 0.794, 0.6812], ["Hf", 0.9892, 0.1638, 0.6672], ["O", 0.6839, 0.2069, 0.9067], ["O", 0.4171, 0.9462, 0.6619], ["O", 0.9827, 0.2064, 0.9544], ["Hf", 0.2138, 0.1665, 0.758], ["O", 0.3192, 0.5489, 0.5569], ["O", 0.4469, 0.5263, 0.71], ["O", 0.6793, 0.852, 0.7892], ["O", 0.7639, 0.8581, 0.6993], ["O", 0.9767, 0.7798, 0.9437], ["O", 0.1979, 0.5392, 0.6997], ["Al", 0.8659, 0.2343, 0.5409], ["O", 0.1473, 0.6085, 0.972], ["Hf", 0.9766, 0.7352, 0.5077], ["Hf", 0.6981, 0.7444, 0.5385], ["O", 0.606, 0.9022, 0.5248], ["O", 0.7448, 0.4213, 0.7504], ["Hf", 0.4526, 0.3591, 0.8364], ["Hf", 0.1842, 0.2173, 0.5255], ["Al", 0.8201, 0.4647, 0.5287], ["Al", 0.4918, 0.3011, 0.6057], ["Al", 0.3806, 0.2454, 0.6897], ["O", 0.9957, 0.3952, 0.7234], ["O", 0.3215, 0.8705, 0.5871], ["O", 0.7744, 0.928, 0.9554], ["Al", 0.4337, 0.0477, 0.8548], ["O", 0.5992, 0.3227, 0.8038], ["O", 0.4071, 0.9865, 0.483], ["O", 0.1504, 0.789, 0.8225], ["O", 0.0821, 0.1391, 0.7183], ["O", 0.6903, 0.5414, 0.5452], ["O", 0.3278, 0.2561, 0.4865], ["O", 0.0988, 0.2607, 0.7946], ["Al", 0.1327, 0.3995, 0.6939], ["O", 0.6794, 0.0235, 0.6368], ["O", 0.5186, 0.7019, 0.5542], ["O", 0.8305, 0.4113, 0.8719], ["O", 0.5321, 0.5016, 0.8711], ["O", 0.0953, 0.7311, 0.5556], ["O", 0.8725, 0.6887, 0.5583], ["O", 0.2255, 0.1308, 0.9479], ["O", 0.3503, 0.9053, 0.9619], ["Al", 0.1974, 0.451, 0.5564], ["Hf", 0.6268, 0.6019, 0.9188], ["O", 0.1565, 0.7074, 0.6324], ["Hf", 0.3164, 0.2733, 0.9225], ["O", 0.3874, 0.2086, 0.6353], ["O", 0.3152, 0.9495, 0.8686], ["O", 0.5669, 0.7322, 0.8643], ["Hf", 0.7498, 0.7474, 0.8371], ["O", 0.4902, 0.3255, 0.5516], ["O", 0.856, 0.2738, 0.7969], ["Hf", 0.048, 0.0127, 0.5766], ["Hf", 0.8333, 0.4662, 0.6953], ["O", 0.4859, 0.9908, 0.8083], ["O", 0.1364, 0.134, 0.467], ["O", 0.4164, 0.2031, 0.8698], ["O", 0.4491, 0.7152, 0.7925], ["Hf", 0.6475, 0.0306, 0.5728], ["O", 0.3054, 0.768, 0.5113], ["O", 0.4659, 0.0388, 0.5719], ["O", 0.131, 0.4028, 0.5084], ["O", 0.7672, 0.6976, 0.9033], ["O", 0.8106, 0.7892, 0.49], ["O", 0.9223, 0.5246, 0.642], ["O", 0.6478, 0.6143, 0.9864], ["O", 0.829, 0.8957, 0.871], ["O", 0.0695, 0.002, 0.8641], ["Hf", 0.9042, 0.0313, 0.8434], ["Hf", 0.3194, 0.0402, 0.6131], ["O", 0.5723, 0.19, 0.4731], ["O", 0.3138, 0.3112, 0.8005], ["O", 0.0095, 0.171, 0.5424], ["Al", 0.5332, 0.6123, 0.8277], ["Al", 0.8429, 0.8264, 0.9242], ["Hf", 0.343, 0.6043, 0.756], ["Hf", 0.5085, 0.5218, 0.5523], ["Hf", 0.7551, 0.4019, 0.8162], ["Al", 0.192, 0.9316, 0.8344], ["O", 0.3192, 0.7374, 0.7128], ["O", 0.8703, 0.0165, 0.784], ["O", 0.4984, 0.4618, 0.6154], ["O", 0.6162, 0.078, 0.7194], ["Hf", 0.2346, 0.563, 0.9155], ["O", 0.3868, 0.6685, 0.6414], ["O", 0.0123, 0.4649, 0.8067], ["Hf", 0.1723, 0.3916, 0.8305], ["Hf", 0.9827, 0.6826, 0.6094], ["O", 0.2186, 0.0306, 0.7939]]}, "structure_after_r2scan": {"lattice_angstrom": [[11.347, 0.0, 0.0], [0.0, 11.347, 0.0], [0.0, 0.0, 31.609]], "sites_fractional": [["Al", 0.0426, 0.0056, 0.4576], ["Ga", 0.2416, 0.225, 0.4349], ["Al", 0.0606, 0.4909, 0.4724], ["Ga", 0.2449, 0.7337, 0.4545], ["Al", 0.5084, 0.0514, 0.449], ["Ga", 0.7325, 0.2494, 0.4505], ["Al", 0.5383, 0.538, 0.4473], ["Ga", 0.7342, 0.7383, 0.4378], ["As", 0.1203, 0.3813, 0.4065], ["As", 0.383, 0.1259, 0.3936], ["As", 0.1358, 0.874, 0.406], ["As", 0.378, 0.6268, 0.4064], ["As", 0.6348, 0.3877, 0.4025], ["As", 0.8767, 0.1177, 0.4132], ["As", 0.62, 0.8954, 0.4063], ["As", 0.8849, 0.6217, 0.4042], ["Al", 0.994, 0.2493, 0.3627], ["Ga", 0.2493, 0.9947, 0.357], ["Al", 0.0006, 0.7518, 0.3603], ["Ga", 0.2507, 0.5012, 0.3603], ["Al", 0.5091, 0.2617, 0.3569], ["Ga", 0.7545, 0.0031, 0.3607], ["Al", 0.5005, 0.7583, 0.361], ["Ga", 0.7615, 0.5098, 0.3574], ["As", 0.1246, 0.125, 0.3141], ["As", 0.3754, 0.375, 0.3141], ["As", 0.1246, 0.625, 0.3141], ["As", 0.3754, 0.875, 0.3141], ["As", 0.6246, 0.125, 0.3141], ["As", 0.8754, 0.375, 0.3141], ["As", 0.6246, 0.625, 0.3141], ["As", 0.8754, 0.875, 0.3141], ["Al", 0.0, 0.0, 0.2692], ["Ga", 0.25, 0.25, 0.2692], ["Al", 0.0, 0.5, 0.2692], ["Ga", 0.25, 0.75, 0.2692], ["Al", 0.5, 0.0, 0.2692], ["Ga", 0.75, 0.25, 0.2692], ["Al", 0.5, 0.5, 0.2692], ["Ga", 0.75, 0.75, 0.2692], ["As", 0.1246, 0.375, 0.2244], ["As", 0.3754, 0.125, 0.2244], ["As", 0.1246, 0.875, 0.2244], ["As", 0.3754, 0.625, 0.2244], ["As", 0.6246, 0.375, 0.2244], ["As", 0.8754, 0.125, 0.2244], ["As", 0.6246, 0.875, 0.2244], ["As", 0.8754, 0.625, 0.2244], ["Al", 0.0, 0.25, 0.1795], ["Ga", 0.25, 0.0, 0.1795], ["Al", 0.0, 0.75, 0.1795], ["Ga", 0.25, 0.5, 0.1795], ["Al", 0.5, 0.25, 0.1795], ["Ga", 0.75, 0.0, 0.1795], ["Al", 0.5, 0.75, 0.1795], ["Ga", 0.75, 0.5, 0.1795], ["As", 0.1246, 0.125, 0.1346], ["As", 0.3754, 0.375, 0.1346], ["As", 0.1246, 0.625, 0.1346], ["As", 0.3754, 0.875, 0.1346], ["As", 0.6246, 0.125, 0.1346], ["As", 0.8754, 0.375, 0.1346], ["As", 0.6246, 0.625, 0.1346], ["As", 0.8754, 0.875, 0.1346], ["Al", 0.0036, 0.9937, 0.0881], ["Ga", 0.25, 0.2484, 0.0915], ["Al", 0.9961, 0.5035, 0.0894], ["Ga", 0.2489, 0.7551, 0.0874], ["Al", 0.5003, 0.9953, 0.0907], ["Ga", 0.7503, 0.247, 0.091], ["Al", 0.4995, 0.4976, 0.0898], ["Ga", 0.7604, 0.7425, 0.0882], ["As", 0.1145, 0.3636, 0.0472], ["As", 0.3727, 0.122, 0.0468], ["As", 0.1219, 0.8727, 0.0369], ["As", 0.3779, 0.6239, 0.0433], ["As", 0.6206, 0.3662, 0.0461], ["As", 0.8704, 0.1162, 0.0465], ["As", 0.6215, 0.8638, 0.0474], ["As", 0.8849, 0.6219, 0.0385], ["Al", 0.9607, 0.2688, 0.0042], ["Ga", 0.2593, 0.0054, 0.997], ["Al", 0.0354, 0.7159, 0.9876], ["Ga", 0.2327, 0.4995, 0.0089], ["Al", 0.5241, 0.2133, 0.0051], ["Ga", 0.7365, 0.994, 0.0036], ["Al", 0.5392, 0.7145, 0.0012], ["Ga", 0.7457, 0.4822, 0.9996], ["O", 0.6163, 0.2122, 0.6148], ["O", 0.3116, 0.419, 0.877], ["Hf", 0.8136, 0.3064, 0.9212], ["O", 0.4982, 0.8618, 0.7328], ["O", 0.9065, 0.6944, 0.8185], ["O", 0.9405, 0.0753, 0.631], ["O", 0.1548, 0.2668, 0.884], ["O", 0.9888, 0.8666, 0.6041], ["Al", 0.9764, 0.3276, 0.7762], ["O", 0.5207, 0.7371, 0.9465], ["O", 0.9099, 0.1611, 0.8817], ["O", 0.2266, 0.0598, 0.5586], ["O", 0.6505, 0.4799, 0.6823], ["O", 0.1122, 0.6411, 0.4713], ["O", 0.5925, 0.7035, 0.6743], ["Hf", 0.2616, 0.707, 0.5718], ["O", 0.3595, 0.1086, 0.7214], ["Al", 0.2537, 0.6489, 0.6696], ["O", 0.8138, 0.2918, 0.6684], ["O", 0.9292, 0.5325, 0.499], ["Hf", 0.6777, 0.1773, 0.6722], ["O", 0.8231, 0.0957, 0.7063], ["O", 0.5255, 0.281, 0.7019], ["O", 0.2836, 0.419, 0.9576], ["O", 0.7399, 0.866, 0.5873], ["O", 0.689, 0.5763, 0.8154], ["Hf", 0.0649, 0.634, 0.8212], ["Hf", 0.7408, 0.9754, 0.7457], ["Al", 0.5206, 0.5584, 0.6601], ["Al", 0.5183, 0.8476, 0.7882], ["O", 0.466, 0.2274, 0.9522], ["O", 0.2399, 0.3066, 0.5741], ["O", 0.8058, 0.3139, 0.4998], ["O", 0.466, 0.4911, 0.7903], ["O", 0.1088, 0.5403, 0.8731], ["O", 0.0844, 0.5075, 0.5873], ["Hf", 0.838, 0.9115, 0.6376], ["O", 0.8468, 0.7328, 0.6444], ["O", 0.4919, 0.4482, 0.4898], ["Al", 0.4749, 0.2904, 0.4974], ["O", 0.8211, 0.6221, 0.7195], ["Hf", 0.4409, 0.8808, 0.5299], ["Al", 0.4654, 0.0011, 0.7131], ["O", 0.6212, 0.1043, 0.9844], ["O", 0.3166, 0.6947, 0.9018], ["O", 0.5153, 0.0012, 0.9025], ["Al", 0.5777, 0.1211, 0.9303], ["O", 0.0185, 0.9032, 0.4982], ["Hf", 0.0731, 0.1354, 0.9096], ["O", 0.6236, 0.6502, 0.469], ["O", 0.0612, 0.3173, 0.6478], ["Al", 0.7463, 0.7167, 0.6876], ["O", 0.8859, 0.3633, 0.5709], ["O", 0.7004, 0.447, 0.9386], ["O", 0.8599, 0.3682, 0.9835], ["Hf", 0.4101, 0.8426, 0.9146], ["Al", 0.9858, 0.4084, 0.611], ["O", 0.1765, 0.0259, 0.6361], ["Hf", 0.5726, 0.4147, 0.7394], ["O", 0.7763, 0.1133, 0.5489], ["O", 0.2517, 0.3053, 0.7101], ["O", 0.2173, 0.5433, 0.795], ["Al", 0.4523, 0.7829, 0.6826], ["Hf", 0.9624, 0.1833, 0.6811], ["O", 0.6807, 0.2073, 0.9055], ["O", 0.428, 0.9343, 0.6627], ["O", 0.9798, 0.2107, 0.9537], ["Hf", 0.2143, 0.1607, 0.7601], ["O", 0.3202, 0.5423, 0.557], ["O", 0.4478, 0.5219, 0.711], ["O", 0.6772, 0.8423, 0.79], ["O", 0.7753, 0.8657, 0.7], ["O", 0.9793, 0.7792, 0.943], ["O", 0.1919, 0.5321, 0.697], ["Al", 0.8734, 0.2265, 0.542], ["O", 0.1446, 0.6065, 0.972], ["Hf", 0.9784, 0.73, 0.5055], ["Hf", 0.7024, 0.7357, 0.5391], ["O", 0.616, 0.8959, 0.5259], ["O", 0.7452, 0.4147, 0.7511], ["Hf", 0.4514, 0.3525, 0.8377], ["Hf", 0.1878, 0.208, 0.5266], ["Al", 0.8224, 0.4552, 0.528], ["Al", 0.4903, 0.295, 0.6054], ["Al", 0.3765, 0.2368, 0.6899], ["O", 0.9907, 0.3677, 0.7218], ["O", 0.336, 0.86, 0.5855], ["O", 0.7757, 0.9273, 0.9545], ["Al", 0.4325, 0.0416, 0.856], ["O", 0.5979, 0.3163, 0.8044], ["O", 0.4134, 0.9778, 0.4817], ["O", 0.1501, 0.7828, 0.8225], ["O", 0.0793, 0.1329, 0.7222], ["O", 0.6922, 0.532, 0.544], ["O", 0.3298, 0.2474, 0.4869], ["O", 0.0973, 0.2522, 0.797], ["Al", 0.1319, 0.3912, 0.6927], ["O", 0.6971, 0.0243, 0.6386], ["O", 0.5213, 0.6934, 0.5526], ["O", 0.8362, 0.4028, 0.8718], ["O", 0.5306, 0.4943, 0.8715], ["O", 0.0972, 0.7201, 0.5536], ["O", 0.8744, 0.6828, 0.5589], ["O", 0.2221, 0.1284, 0.9485], ["O", 0.3402, 0.9025, 0.9643], ["Al", 0.198, 0.4442, 0.5568], ["Hf", 0.6259, 0.6003, 0.9192], ["O", 0.1631, 0.7028, 0.6302], ["Hf", 0.3136, 0.2695, 0.9235], ["O", 0.3892, 0.2017, 0.6358], ["O", 0.3147, 0.9423, 0.8691], ["O", 0.5724, 0.7221, 0.8637], ["Hf", 0.7506, 0.7397, 0.8377], ["O", 0.4928, 0.3191, 0.5513], ["O", 0.8532, 0.2631, 0.7969], ["Hf", 0.0663, 0.0191, 0.589], ["Hf", 0.8277, 0.4659, 0.6957], ["O", 0.4883, 0.9846, 0.8098], ["O", 0.1333, 0.1298, 0.4676], ["O", 0.4122, 0.1965, 0.8699], ["O", 0.4483, 0.7067, 0.7941], ["Hf", 0.6529, 0.0264, 0.5752], ["O", 0.3083, 0.7626, 0.5095], ["O", 0.4745, 0.0331, 0.5694], ["O", 0.1337, 0.3961, 0.5086], ["O", 0.7697, 0.6914, 0.9043], ["O", 0.8075, 0.7762, 0.4899], ["O", 0.922, 0.5191, 0.6426], ["O", 0.641, 0.6076, 0.9861], ["O", 0.8296, 0.8877, 0.871], ["O", 0.0709, 0.9978, 0.8642], ["Hf", 0.9045, 0.0242, 0.8443], ["Hf", 0.3381, 0.0254, 0.6135], ["O", 0.5751, 0.1849, 0.4723], ["O", 0.3123, 0.3059, 0.8007], ["O", 0.0163, 0.1638, 0.5487], ["Al", 0.5347, 0.603, 0.8284], ["Al", 0.8433, 0.8221, 0.9244], ["Hf", 0.3438, 0.5998, 0.7569], ["Hf", 0.5106, 0.5138, 0.5516], ["Hf", 0.7552, 0.3938, 0.8172], ["Al", 0.1912, 0.9251, 0.8352], ["O", 0.3184, 0.7293, 0.713], ["O", 0.8676, 0.0047, 0.7857], ["O", 0.5025, 0.455, 0.6156], ["O", 0.6031, 0.0693, 0.7201], ["Hf", 0.2314, 0.5577, 0.9162], ["O", 0.395, 0.6606, 0.6436], ["O", 0.0104, 0.4581, 0.8042], ["Hf", 0.1707, 0.3856, 0.8311], ["Hf", 0.9884, 0.6745, 0.6081], ["O", 0.2213, 0.0228, 0.7945]]}, "definitions": "The barrier for holes is the channel's valence edge less the insulator's, and that for electrons is the insulator's conduction edge less the channel's. By our own rule, the glass's valence edge passes over one filled level for every 20 anions, which in oxides usually puts it 0.2 to 0.7 eV under the highest, and with nitrogen can put it further. Its conduction edge passes over up to as many empty levels that are spread over fewer than ten atoms.", "run_times": ["r²SCAN and HSE06 on the channel's crystal in our DFT code (8 atoms): 41 s on 16 vCPUs (AMD EPYC).", "melt, quench and vibrations of the glass with PET-MAD, 6 runs (112 atoms): 1,629 to 2,533 s each on 4 vCPUs (AMD EPYC).", "r²SCAN relaxation of the glass in our DFT code, 6 runs (112 atoms): 223 to 724 s each on 16 vCPUs (AMD EPYC, Intel Xeon).", "levels of the glass in our DFT code, once with HSE06 and twice with dielectric-dependent PBE0, 6 runs (112 atoms): 414 to 774 s each on 16 vCPUs (AMD EPYC, Intel Xeon).", "melt and quench of the insulator on the channel with PET-MAD, 10 runs (240 atoms): 598 to 1,535 s each on 16 vCPUs (AMD EPYC, Intel Xeon).", "r²SCAN relaxation of the stack in our DFT code, 10 runs (240 atoms): 207 to 866 s each on 16 vCPUs (AMD EPYC, Intel Xeon)."]}